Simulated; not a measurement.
{"formula": "BaAuScTe3", "space_group": "C2/m", "property": "orbital make-up of the electronic states", "method": {"name": "r²SCAN+rVV10, with Löwdin's projections of the states", "program": "our DFT code", "known_error": "In our tests on 61 crystals, our DFT code and VASP agreed within 0.05 eV on a centre and 1 point on a share nine times in ten, but another choice of orbitals often changes a share by 10 to 60% of itself, and typically moves a centre by 0.1 eV, or by 0.3 for an early metal's d and 0.7 for a metal's p."}, "notes": ["Our DFT code projects the states on free atoms' orbitals, made orthogonal by Löwdin's method, and our own script averages over energy, so counts and shares are approximate.", "A shell's centre is the mean energy of the middle 80% of its filled states, over all its element's atoms, and its marks are the means around their 10% and 90% points. Its count includes its share of the bonds, so a formally empty shell has one too.", "Energies are from the valence-band top, and states are counted down to −12 eV, or −17 for Ba 5p, Sc 3d, Te 5s and Te 5p. A shell may have gaps between its marks, so its centre is a mean and needn't be a level. Weight in a distant band can pull a mark far out, and the centre too.", "The shares of the highest filled and the lowest empty state are means over any states that are degenerate with them. Those within 0.3 eV can differ, since a flatter band nearby can outweigh that state.", "The empty d shell of Ba is projected on for the shares, and not for the counts.", "The d shells of Ba and Sc are wide enough to take in part of the neighbours' states, so their weight in the filled states can be too high.", "These states are calculated without spin–orbit coupling, which would split Au 5d, Ba 5p and Te 5p, and could mix or swap the make-up of the band edges.", "The remaining notes are on the crystal's structure and ground state.", "Without spin–orbit coupling, a narrow gap in r²SCAN+rVV10 of a compound of Sb, Te, Hg or Tl can be too wide as well as too narrow.", "With spin–orbit coupling a gap in r²SCAN+rVV10 is usually too narrow, so it needn't be nearer the real one than the gap without."], "caution": "Some of these results are doubtful; see the notes after them.", "values": {"filled_shells": {"Ba 5p": {"electrons_per_atom": 6.0, "centre_eV": -13.68, "lower_mark_eV": -13.9, "upper_mark_eV": -12.7}, "Au 5d": {"electrons_per_atom": 9.8, "centre_eV": -4.19, "lower_mark_eV": -5.1, "upper_mark_eV": -2.3}, "Sc 3d": {"electrons_per_atom": 1.7, "centre_eV": -2.71, "lower_mark_eV": null, "upper_mark_eV": -1.3}, "Te 5s": {"electrons_per_atom": 1.8, "centre_eV": -11.29, "lower_mark_eV": -12.3, "upper_mark_eV": -9.3}, "Te 5p": {"electrons_per_atom": 4.9, "centre_eV": -2.83, "lower_mark_eV": -5.1, "upper_mark_eV": -1.2}}, "shares_within_0.3_eV_of_the_valence_band_top_percent": {"Te 5p": 64, "Au 5d": 18, "Sc 3d": 11, "Ba 5d": 2, "the rest": 4}, "shares_within_0.3_eV_of_the_conduction_band_bottom_percent": {"Te 5p": 22, "Sc 3d": 21, "Ba 5d": 11, "Au 5d": 3, "Te 5s": 2, "the rest": 42}, "shares_of_the_highest_filled_state_percent": {"Te 5p": 65, "Au 5d": 19, "Sc 3d": 12, "Ba 5d": 2, "the rest": 2}, "shares_of_the_lowest_empty_state_percent": {"Ba 5d": 19, "Te 5p": 15, "Te 5s": 13, "Au 5d": 2, "Sc 3d": 1, "the rest": 51}}, "structure": {"cell": {"a": 19.419, "b": 4.341, "c": 8.9, "beta": 99.77}, "sites": [["Ba", "4i", 0.1303, 0, 0.5801], ["Au", "4i", 0.4542, 0, 0.7917], ["Sc", "4i", 0.1629, 0, 0.0885], ["Te", "2a", 0, 0, 0], ["Te", "2d", 0, 0.5, 0.5], ["Te", "4i", 0.3151, 0, 0.6833], ["Te", "4i", 0.3212, 0, 0.1223]], "relaxed_in": "r²SCAN+rVV10", "starting_structure": "a calculated one from the Open Quantum Materials Database"}, "ground_state": {"method": "r²SCAN+rVV10", "program": "our DFT code", "energy_above_hull_meV_per_atom": 104, "magnetic_order": "none"}, "notes_on_the_results": {"notes": ["Part of Sc 3d lies far down, among the s bands, which pull its lower mark down to −7.3 eV, so that isn't given as a value.", "The highest energy at which Ba 5p holds most of the states is −13.37 eV, and the next band begins 1.00 eV above that.", "The rest of the states lies in shells that aren't named, such as most elements' outer s, or in no orbital, as between the atoms. At the conduction-band bottom it is so large that the named shells are a poor description. Most metals' empty p shells aren't projected on, so their neighbours' counts and shares take in part of that weight."]}, "run_times": {"this_property": ["Our DFT code, r²SCAN+rVV10 single point with density of states, 2 runs (12 atoms, 196 k-points, 1,183-point k-mesh for the density of states): 92 s to 2.4 min each on 16 vCPUs (Intel Xeon).", "Of these, the runs added for the analysis of the shells (methods run: r²SCAN+rVV10) used 25 vCPU-minutes.", "Of these, the runs added for the analysis of the band edges (methods run: r²SCAN+rVV10) used 38 vCPU-minutes.", "A calculation may also rest on runs that weren't added for it."]}}